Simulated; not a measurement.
{"title": "Selective deposition: binding and first reactions of OctPO₃H₂ [octylphosphonic acid] on bare Ru(0001)", "notation": "A star marks what is bound to the surface.", "series": [{"series": "Selective deposition: OctPO₃H₂ [octylphosphonic acid] on each surface", "what_changes": "the surface"}, {"series": "Selective deposition: each inhibitor on bare Ru(0001)", "what_changes": "the inhibitor"}], "method": {"slab": "The slab was cut from the bulk crystal, with 4 atomic layers. The lowest 2 are held at the bulk's places. Its pattern was then repeated in a wider cell. For this record DFT relaxed all but the 50 held atoms of the slab's 100 (Ru₁₀₀), in a periodic cell of 13.49 by 13.49 Å at 120° (1.57 nm²) that is 30 Å high.", "dft": "Plane-wave PAW DFT, with a cutoff of 540 eV (around which the plane waves fade out), a 3×3 mesh of k-points shifted from Γ by 0.5 and 0.5 of a step, Gaussian smearing of 0.2 eV and a dipole correction. Each gas is one molecule in a box, at the same cutoff. Structures were converged on r²SCAN+rVV10's own forces, to 0.03 eV/Å unless a doubt says otherwise, by our optimiser, in which a learned potential only chooses the next point. Each energy is then a single point with a search for lower electronic states, magnetic ones included. The values in optB88-vdW, rev-vdW-DF2 and RPBE are such single points on r²SCAN+rVV10's structures, and not those methods' own minima or saddles. RPBE has no dispersion term, so can put a state that dispersion binds, as it does a large adsorbed molecule, far too high.", "search_for_poses": "Poses of the whole molecule were proposed by the learned potential PET-MAD-S 1.6.0 and another learned potential, from 240 starts and by brief heating. DFT relaxed 6 of the lowest. The bound state is the lowest that stayed whole, of those and of the reactions' own starts, and a lower one may exist.", "search_for_reactions": "The sorts of reaction were chosen by rule, from the molecule's groups and the face's sites. Each was searched with the potential PET-MAD (PET-MAD-S 1.6, learned from r²SCAN without spin), with D3(BJ) added, from many docked starts at a few sites of each kind and from the lowest poses, by climbing from half-made bonds and by driving them. DFT followed the likeliest paths of the likeliest sorts, going by their tops and by how firmly their products are held. A product is its own path's, and a lower one may lie at another site. A saddle has a negative curvature in DFT, and was followed down on both sides. No barrier was searched for between the gas, the bound state and a path's own start. A lower path, or another reaction altogether, may exist.", "warnings": "The optimiser's points go through the program's interface for dynamics, which can warn of a trajectory's energy whenever the search jumps to an unrelated structure. A real change of electronic state at a given structure shows against its single point, and is then listed as a doubt.", "states": "All of these are r²SCAN+rVV10's, unless a key names another method. An atom's number is its place in the cell, and a bonded neighbour is any atom within about 1.3 times the sum of the covalent radii, which at a saddle can be a mere contact. Energies count from the surface before the step, with any arriving gas far away. An imaginary wavenumber is from DFT's curvature along a direction that the optimiser's model gave, so its size is a lower limit. Where a molecule has no bound empty level, its LUMO is a state of its box. A d band's centre is taken from 10 eV below the Fermi level to 5 eV above. The dipole is the whole cell's, and is positive where its positive end is on top. Lists of vibrations hold the other atoms still, and so can give a smaller imaginary one. Positions are those of the molecule and the atoms that hold it, with the vacuum along +z."}, "known_errors": ["This method's transition states missed our check against measurements: r²SCAN+rVV10 put 18 of 19, mostly of small molecules on silicon and metals, lower against the gas than experiments do, and was off by 0.38 eV on average (76% of their mean size, or 3.7 decades in a rate at 250 °C), and rev-vdW-DF2 by 0.30 eV (59%). A second check judged r²SCAN+rVV10's mean errors by pass marks that we fixed beforehand. Its measurements are mostly of small molecules, and its desorptions mostly of weakly bound ones, near 200 K. The 55 free-energy barriers to desorption from metals were 22% off, mostly too high, which passes, but is no better than guessing one value for all (rev-vdW-DF2 was 30% off, mostly too low, and misses). Without Au and Ag r²SCAN+rVV10's error is 32%, which would miss. The 31 on bare oxides and graphite were 18% off, which passes (rev-vdW-DF2 was 29% off, and misses). The 20 prefactors of desorption were 1.5 decades off, mostly too high, which only just passes, but is no better than guessing one value for all. The 16 free-energy barriers to a first reaction on metals were 26% off, mostly too low, which misses (rev-vdW-DF2 was 26% off, mostly too low, and misses). The 14 free-energy barriers to a layer's decomposition on metals were 51% off, mostly too high, which misses, and is no better than guessing one value for all (rev-vdW-DF2 was 50% off, and misses). The worst was four times too high, in a perfect layer that left its fragments no free site, and 3 more layers gave no value. The 10 chances that a precursor reacts at a collision were 4.2 decades off, too high in 8, which misses, and is no better than guessing one value for all (rev-vdW-DF2 was 4.0 decades off, too high in 8, and misses). About half of those references are our estimates from the dose that saturates a face, whereas the calculation is for its best site. The 12 chances that H₂ or CH₄ reacts at a collision with a metal were 1.6 decades off, too high in 12, which passes (rev-vdW-DF2 was 1.0 decades off, too high in 10, and passes). The 43 full layers' densities were 27% off, which misses. On metals the outcome was right for 42 of 43 molecules that react on heating, and 18 of 27 that leave whole, which misses. Another 5 of its slowest cases hadn't ended. No rate was checked for a precursor of Mo, Ru or Hf, on a native oxide, or for any precursor on a layer.", "In r²SCAN+rVV10, 39 bound states moved by 0.02 eV on average (1% of the binding), and by 0.2 eV at most. The tops of 34 fastest reactions moved by 0.11 eV (11% of the barrier): four were lower by 0.1 to 0.5 eV, and three were higher, the worst by 0.8 and 1.2 eV. Once a slower reaction's top fell by 0.5 eV, which made it the fastest. Both searches share their potentials and their rules for sites, so they can miss the same path.", "Outside the rates, energies are electronic ones, extrapolated to no smearing, with no zero-point, thermal or entropy terms and no spin–orbit coupling. They hold for this slab and coverage, and the slab's size wasn't varied for this case.", "The face is one ideal slab, without steps, defects or impurities other than any that its description names, and it carries one such molecule in each cell.", "These are calculated steps on ideal slabs, and no forecast of whether or where a film grows, even where the methods agree. A rule that we built on such steps called 22 of 50 published cases of selective deposition rightly (44%), where always saying “no selectivity” gets 25."], "doubts": ["Some of these results are doubtful; see the notes after them."], "binding": {"value": {"quantity": "adsorption energy, which is negative where it binds. With its sign turned it's the barrier to desorption, if none lies in the way of adsorption", "eV": {"r²SCAN+rVV10": -2.33, "optB88-vdW": -2.06, "rev-vdW-DF2": -1.88, "RPBE": 0.43}, "agreement": "The slab's 3 methods with dispersion agree on the sign, and span 0.45 eV, or 19% of r²SCAN+rVV10's value. RPBE, without dispersion, has the opposite sign to r²SCAN+rVV10."}, "relaxed_poses_above_the_lowest_in_r²SCAN+rVV10_eV": "0.00, 0.00, 0.00, 0.05, 0.06, 0.06. These are the relaxations' own energies, before any search for a lower magnetic state.", "held_by": "1 bond between its O and the face's Ru", "shortest_distances_Å": {"its O to the face's Ru": 2.14}, "its_most_stretched_bond": "O–H, by 3%", "states": {"the surface alone": {"bonded_neighbours_Å": {"Ru76": "9 Ru at 2.57 to 2.70", "Ru99": "9 Ru at 2.57 to 2.70"}, "bader_charges_e": {"Ru76": -0.06, "Ru99": -0.06}, "work_function_eV": 5.14, "d_band_centres_from_the_fermi_level_eV": {"Ru76": -1.65, "Ru99": -1.65}, "dipole_e_Å": 0.04}, "the free molecule": {"bonded_neighbours_Å": {"P109": "O110 1.47, O111 1.60, O112 1.60, C108 1.79", "O110": "P109 1.47", "H116": "C102 1.10"}, "bader_charges_e": {"P109": 3.63, "O110": -1.54, "H116": -0.03}, "homo_lumo_gap_eV": {"r²SCAN+rVV10": 6.79}}, "the bound molecule": {"bonded_neighbours_Å": {"Ru76": "O110 2.14, 9 Ru at 2.60 to 2.73", "Ru99": "9 Ru at 2.58 to 2.72", "P109": "O110 1.50, O111 1.57, O112 1.58, C108 1.78", "O110": "P109 1.50, Ru76 2.14", "H116": "C102 1.12"}, "bader_charges_e": {"Ru76": 0.17, "Ru99": -0.03, "P109": 3.63, "O110": -1.5, "H116": -0.06, "sum over the atoms from the gas": -0.1}, "work_function_eV": 4.12, "dipole_e_Å": 0.92}}, "vibrations": {"method": "r²SCAN+rVV10, harmonic, with imaginary wavenumbers written as negative", "moving_atoms": "C8H19O3P", "zero_point_energy_less_the_reactants_eV": -0.09, "wavenumbers_per_cm": [3786, 3120, 3078, 3061, 3048, 3040, 3019, 3015, 3009, 2998, 2997, 2972, 2959, 2949, 2941, 2842, 2835, 2833, 2705, 1478, 1474, 1465, 1461, 1455, 1444, 1436, 1423, 1419, 1388, 1384, 1378, 1371, 1335, 1331, 1318, 1301, 1295, 1279, 1253, 1242, 1219, 1209, 1171, 1145, 1133, 1076, 1076, 1071, 1053, 1048, 1034, 1021, 1018, 996, 984, 942, 912, 897, 893, 822, 772, 759, 708, 700, 685, 508, 487, 471, 454, 443, 380, 351, 322, 286, 268, 235, 210, 197, 180, 166, 159, 156, 139, 116, 111, 105, 94, 81, 66, 55, 40, 29, 18]}, "positions_Å": "Ru76 12.14 0.78 12.35; Ru99 12.14 10.13 12.32; C101 10.78 10.81 15.72; C102 11.94 9.85 15.54; C103 11.52 8.40 15.69; C104 12.67 7.40 15.73; C105 12.17 5.97 15.77; C106 13.24 4.90 15.94; C107 12.62 3.51 15.91; C108 13.66 2.39 15.89; P109 12.94 0.78 15.61; O110 11.95 0.74 14.48; O111 14.08 -0.29 15.49; O112 12.23 0.45 16.98; H113 10.39 10.77 16.74; H114 11.06 11.84 15.49; H115 9.96 10.54 15.04; H116 12.40 9.99 14.53; H117 12.75 10.09 16.23; H118 10.84 8.13 14.86; H119 10.91 8.28 16.60; H120 13.32 7.54 14.84; H121 13.32 7.61 16.60; H122 11.63 5.77 14.82; H123 11.41 5.86 16.55; H124 13.78 5.05 16.89; H125 13.98 4.99 15.14; H126 11.93 3.38 16.75; H127 12.01 3.43 15.00; H128 14.38 2.54 15.08; H129 14.24 2.34 16.82; H130 14.38 -0.47 14.56; H131 11.61 -0.29 16.91"}, "reactions": [{"sort": "scission of its O–H bond", "equation": "OctPO₃H₂ → C₈H₁₈O₃P* + H*, by O–H scission", "reacting_bonds": {"where_the_path's_search_began": "with the molecule's H brought to a Ru atom bonded to nine Ru, and its O to a Ru atom bonded to nine Ru", "bonds_to_break": ["O111–H130"], "pairs_that_the_search_drew_together": ["H130–Ru76", "O110–Ru80"]}, "outcome": "One saddle was found on the path.", "doubts": ["Some of these results are doubtful; see the notes after them."], "values": [{"quantity": "barrier, from the bound molecule to the highest saddle", "eV": {"r²SCAN+rVV10": 0.29, "optB88-vdW": 0.36, "rev-vdW-DF2": 0.32, "RPBE": 0.55}, "agreement": "The slab's 3 methods with dispersion span 0.07 eV, or 24% of r²SCAN+rVV10's value."}, {"quantity": "energy of the highest saddle, from the reactants apart", "eV": {"r²SCAN+rVV10": -2.04, "optB88-vdW": -1.7, "rev-vdW-DF2": -1.55, "RPBE": 0.98}, "agreement": "The slab's 3 methods with dispersion agree on the sign, and span 0.49 eV, or 24% of r²SCAN+rVV10's value. RPBE, without dispersion, has the opposite sign to r²SCAN+rVV10."}, {"quantity": "reaction energy with all the products on the surface, from the reactants apart", "eV": {"r²SCAN+rVV10": -3.31, "optB88-vdW": -2.87, "rev-vdW-DF2": -2.7, "RPBE": -0.08}, "agreement": "The slab's 3 methods with dispersion agree on the sign, and span 0.61 eV, or 18% of r²SCAN+rVV10's value. RPBE, without dispersion, has the same sign as r²SCAN+rVV10."}], "states": [{"state": "the path's start", "is": "a minimum", "energy_eV": -2.33, "lengths_Å": {"O111–H130": 1.0, "H130–Ru76": 2.6, "O110–Ru80": 2.14}, "bonded_neighbours_Å": {"Ru76": "9 Ru at 2.55 to 2.73", "Ru80": "O110 2.14, 9 Ru at 2.60 to 2.73", "O110": "P109 1.50, Ru80 2.14", "O111": "H130 1.00, P109 1.57", "H130": "O111 1.00"}, "bader_charges_e": {"Ru76": -0.12, "Ru80": 0.17, "O110": -1.5, "O111": -1.44, "H130": 0.58, "sum over the atoms from the gas": -0.1}, "work_function_eV": 4.14, "dipole_e_Å": 0.91}, {"state": "the saddle", "is": "a saddle", "energy_eV": -2.04, "lengths_Å": {"O111–H130": 1.24, "H130–Ru76": 2.07, "O110–Ru80": 2.13}, "imaginary_wavenumber_per_cm": 1160, "bonded_neighbours_Å": {"Ru76": "O111 2.38, 9 Ru at 2.58 to 2.74", "Ru80": "O110 2.13, 9 Ru at 2.59 to 2.78", "O110": "P109 1.51, Ru80 2.13", "O111": "H130 1.24, P109 1.56, Ru76 2.38", "H130": "O111 1.24"}, "bader_charges_e": {"Ru76": 0.08, "Ru80": 0.19, "O110": -1.48, "O111": -1.41, "H130": 0.27, "sum over the atoms from the gas": -0.36}, "work_function_eV": 4.18, "dipole_e_Å": 0.87}, {"state": "the path's end", "is": "a minimum", "energy_eV": -3.31, "lengths_Å": {"O111–H130": 3.12, "H130–Ru76": 3.33, "O110–Ru80": 2.1}, "bonded_neighbours_Å": {"Ru76": "O111 2.10, 9 Ru at 2.59 to 2.75", "Ru80": "O110 2.10, 9 Ru at 2.59 to 2.74", "O110": "P109 1.53, Ru80 2.10", "O111": "P109 1.52, Ru76 2.10", "H130": "Ru90 1.86, Ru85 1.91, Ru81 1.92"}, "bader_charges_e": {"Ru76": 0.21, "Ru80": 0.21, "O110": -1.46, "O111": -1.46, "H130": -0.28, "sum over the atoms from the gas": -0.94}, "work_function_eV": 4.32, "dipole_e_Å": 0.74, "other_bonds_since_the_reactants": "Ru76–O111, Ru81–H130, Ru85–H130 and Ru90–H130 formed"}], "vibrations_at_its_top": {"method": "r²SCAN+rVV10, harmonic, with imaginary wavenumbers written as negative", "moving_atoms": "C8H19O3P", "zero_point_energy_less_the_reactants_eV": -0.27, "wavenumbers_per_cm": [3780, 3069, 3060, 3058, 3041, 3021, 3016, 3009, 3000, 2998, 2987, 2961, 2954, 2929, 2886, 2870, 2817, 2671, 1479, 1474, 1468, 1464, 1455, 1449, 1435, 1420, 1417, 1387, 1384, 1378, 1367, 1334, 1326, 1322, 1301, 1297, 1282, 1253, 1240, 1217, 1210, 1169, 1134, 1111, 1080, 1075, 1070, 1054, 1045, 1025, 1021, 1002, 992, 968, 910, 897, 887, 853, 821, 773, 754, 708, 697, 686, 665, 523, 491, 470, 449, 421, 365, 328, 295, 268, 249, 240, 199, 195, 175, 164, 157, 153, 134, 117, 108, 93, 85, 75, 64, 44, 37, 22, -1169]}, "positions_Å": {"the saddle": "Ru76 12.11 0.77 12.32; Ru80 14.85 0.77 12.34; C101 16.10 -9.38 15.66; C102 14.96 -8.39 15.50; C103 15.39 -6.95 15.73; C104 14.25 -5.94 15.74; C105 14.74 -4.51 15.85; C106 13.63 -3.48 15.95; C107 14.16 -2.05 15.89; C108 13.03 -1.03 15.75; P109 13.55 0.62 15.30; O110 14.80 0.70 14.47; O111 12.30 1.28 14.64; O112 13.83 1.33 16.69; H113 16.45 -9.40 16.69; H114 15.80 -10.39 15.37; H115 16.95 -9.09 15.04; H116 14.53 -8.46 14.47; H117 14.11 -8.65 16.14; H118 16.11 -6.66 14.95; H119 15.94 -6.88 16.67; H120 13.65 -6.05 14.81; H121 13.55 -6.18 16.56; H122 15.35 -4.29 14.96; H123 15.42 -4.42 16.71; H124 13.04 -3.63 16.86; H125 12.93 -3.62 15.11; H126 14.77 -1.83 16.77; H127 14.83 -1.96 15.02; H128 12.35 -1.35 14.95; H129 12.42 -0.95 16.66; H130 12.48 2.18 13.80; H131 14.43 2.08 16.61", "the path's end": "Ru76 12.13 0.78 12.33; Ru80 14.85 0.77 12.33; Ru81 10.77 3.13 12.31; Ru85 13.50 3.15 12.31; Ru90 12.14 5.47 12.33; C101 16.20 -9.55 15.55; C102 15.10 -8.52 15.47; C103 15.57 -7.11 15.77; C104 14.46 -6.07 15.81; C105 14.97 -4.65 15.96; C106 13.85 -3.62 15.95; C107 14.32 -2.17 15.90; C108 13.15 -1.26 15.56; P109 13.47 0.45 15.15; O110 14.80 0.68 14.43; O111 12.25 1.00 14.42; O112 13.58 1.15 16.58; H113 16.56 -9.66 16.58; H114 15.87 -10.54 15.21; H115 17.06 -9.26 14.94; H116 14.64 -8.53 14.45; H117 14.26 -8.79 16.12; H118 16.31 -6.82 15.00; H119 16.12 -7.10 16.72; H120 13.87 -6.14 14.87; H121 13.75 -6.32 16.61; H122 15.65 -4.43 15.12; H123 15.57 -4.56 16.87; H124 13.19 -3.77 16.81; H125 13.22 -3.81 15.06; H126 14.80 -1.88 16.84; H127 15.09 -2.08 15.11; H128 12.64 -1.66 14.66; H129 12.39 -1.26 16.35; H130 12.14 3.94 13.38; H131 14.00 2.02 16.54"}, "notes_on_the_results": {"doubts": ["In the saddle the molecule comes within 2.5 Å of its periodic image, so the values are those of a crowded layer."]}}, {"sort": "scission of one of its C–H bonds", "equation": "OctPO₃H₂ → C₈H₁₈O₃P* + H*, by C–H scission", "reacting_bonds": {"where_the_path's_search_began": "at a C bonded to one C, two H and one P, over one Ru atom", "bonds_to_break": ["C108–H128"], "pairs_that_the_search_drew_together": ["H128–Ru80", "C108–Ru80"]}, "outcome": "One saddle was found on the path. The product has a lower form, which a learned potential found and DFT relaxed, and the way to it wasn't calculated. The reaction energy is that form's.", "doubts": ["Some of these results are doubtful; see the notes after them."], "values": [{"quantity": "barrier, from the bound molecule to the highest saddle", "eV": {"r²SCAN+rVV10": 0.59, "optB88-vdW": 0.83, "rev-vdW-DF2": 0.69, "RPBE": 1.19}, "agreement": "The slab's 3 methods with dispersion span 0.24 eV, or 41% of r²SCAN+rVV10's value."}, {"quantity": "energy of the highest saddle, from the reactants apart", "eV": {"r²SCAN+rVV10": -1.74, "optB88-vdW": -1.22, "rev-vdW-DF2": -1.18, "RPBE": 1.63}, "agreement": "The slab's 3 methods with dispersion agree on the sign, and span 0.56 eV, or 32% of r²SCAN+rVV10's value. RPBE, without dispersion, has the opposite sign to r²SCAN+rVV10."}, {"quantity": "reaction energy with all the products on the surface, from the reactants apart", "eV": {"r²SCAN+rVV10": -2.84, "optB88-vdW": -2.22, "rev-vdW-DF2": -2.19, "RPBE": 0.76}, "agreement": "The slab's 3 methods with dispersion agree on the sign, and span 0.65 eV, or 23% of r²SCAN+rVV10's value. RPBE, without dispersion, has the opposite sign to r²SCAN+rVV10."}], "states": [{"state": "the saddle", "is": "a saddle", "energy_eV": -1.74, "lengths_Å": {"C108–H128": 1.41, "H128–Ru80": 1.69, "C108–Ru80": 2.38}, "imaginary_wavenumber_per_cm": 868, "bonded_neighbours_Å": {"Ru80": "H128 1.69, C108 2.38, 9 Ru at 2.65 to 2.76", "C108": "H129 1.10, C107 1.54, P109 1.76, Ru80 2.38", "H128": "Ru80 1.69"}, "bader_charges_e": {"Ru80": 0.0, "C108": -0.89, "H128": 0.01, "sum over the atoms from the gas": -0.25}, "work_function_eV": 3.83, "dipole_e_Å": 1.17, "other_bonds_since_the_reactants": "Ru76–O111 and Ru85–O110 formed"}, {"state": "the settled product", "bonded_neighbours_Å": {"Ru80": "C108 2.20, 9 Ru at 2.61 to 2.76", "C108": "H129 1.10, C107 1.54, P109 1.74, Ru80 2.20", "H128": "Ru100 1.89, Ru95 1.90, Ru99 1.91"}, "bader_charges_e": {"Ru80": 0.1, "C108": -0.98, "H128": -0.3}, "work_function_eV": 3.9, "dipole_e_Å": 1.1}], "notes_on_the_results": {"doubts": ["In the saddle the molecule comes within 2.2 Å of its periodic image, so the values are those of a crowded layer."]}}], "rates": {"about": "Rates are by transition-state theory, from each named method's energies on r²SCAN+rVV10's structures, with a value for each temperature. The spread is the range of the methods' logarithms. rev-vdW-DF2 and optB88-vdW are close kin, so their agreement shows little. Gases are ideal, with their translation, rigid rotation, symmetry number and spin. Calculated vibrations are r²SCAN+rVV10's harmonic ones, of the whole molecule and of the surface's light atoms that it engages. A small imaginary one counts as real, and any under 50 cm⁻¹ is raised to that. Estimated vibrations come from a rule of ours, which turns a gas's rigid motions into soft vibrations and is fitted to calculated ones, so their prefactors are only typical ones. On 919 calculated states, most of them outside that fit, it misses the free energy's thermal part by 12% on average (about 13-fold in a rate at 280 °C), and by far more with bulky ligands, so it's shifted to match a like calculated state where there is one. Every site is taken to cover 0.2 nm², to match the calculated one, to ignore its neighbours and to trap each molecule that strikes it while it's empty. Desorption follows from that by detailed balance. “At once” marks a constant over kT/h, about 10¹³ s⁻¹, where this theory fails and no spread is given. A reaction's rate is how fast an unreacted site is converted for good, if that were its only reaction. A product can fall back until its by-product leaves, or until a further step uses it up, which is assumed to take a second. Only the time that a site spends unreacted is counted, so a rate can exceed that step's. An H atom that splits off an arriving molecule on a metal is assumed not to return. The rate includes the wait for a molecule, so it can't exceed the collisions, and methods that all reach that limit may still differ on the barrier. Tunnelling, other conformers and a weakly bound molecule's free gliding are left out, so the spread isn't the whole error. These are single steps on an ideal face, and not rates of growth.", "celsius": [150, 250, 350, 450], "gas_pressure_Pa": 10, "log10_collisions_with_a_site_per_second": [4.3, 4.2, 4.2, 4.1], "the_whole_molecule": {"vibrations": "calculated", "entropy_of_adsorption_J_per_mol_K_at_250_C_and_1_bar": -236, "desorption": {"log10_prefactor_per_second_at_250_C": 20.3, "arrhenius_activation_energy_eV_at_250_C": {"r²SCAN+rVV10": 2.36, "rev-vdW-DF2": 1.91, "optB88-vdW": 2.09}, "log10_rate_constant_per_second": {"r²SCAN+rVV10": [-7.8, -2.4, 1.2, 3.8], "rev-vdW-DF2": [-2.5, 1.9, 4.9, 7.0], "optB88-vdW": [-4.6, 0.2, 3.4, 5.7], "spread": [5.3, 4.3, 3.7, 3.2]}}, "log10_share_of_sites_taken_if_it_did_not_react": {"r²SCAN+rVV10": [0.0, 0.0, 0.0, -0.2], "rev-vdW-DF2": [0.0, 0.0, -0.8, -2.8], "optB88-vdW": [0.0, 0.0, -0.1, -1.5], "spread": [0.0, 0.0, 0.8, 2.6]}}, "reactions": [{"equation": "OctPO₃H₂ → C₈H₁₈O₃P* + H*, by O–H scission", "vibrations": "calculated", "over_its_transition_state_from_the_bound_molecule": {"log10_prefactor_per_second_at_250_C": 12.9, "arrhenius_activation_energy_eV_at_250_C": {"r²SCAN+rVV10": 0.15, "rev-vdW-DF2": 0.18, "optB88-vdW": 0.22}, "log10_rate_constant_per_second": {"r²SCAN+rVV10": [11.1, 11.4, 11.7, 11.9], "rev-vdW-DF2": [10.8, 11.2, 11.4, 11.6], "optB88-vdW": [10.3, 10.8, 11.1, 11.4], "spread": [0.8, 0.6, 0.6, 0.5]}}, "log10_reverse_rate_constant_per_second": {"r²SCAN+rVV10": [-1.4, 1.5, 3.4, 4.8], "rev-vdW-DF2": [0.1, 2.7, 4.4, 5.7], "optB88-vdW": [-0.1, 2.5, 4.3, 5.5], "spread": [1.5, 1.2, 1.0, 0.9]}, "log10_chance_that_a_colliding_molecule_reacts_before_it_leaves": {"r²SCAN+rVV10": [0.0, 0.0, 0.0, 0.0], "rev-vdW-DF2": [0.0, 0.0, 0.0, 0.0], "optB88-vdW": [0.0, 0.0, 0.0, 0.0], "spread": [0.0, 0.0, 0.0, 0.0]}, "log10_rate_per_site_per_second_if_it_were_the_only_reaction": {"r²SCAN+rVV10": [4.3, 4.2, 4.2, 4.1], "rev-vdW-DF2": [4.3, 4.2, 4.2, 4.1], "optB88-vdW": [4.3, 4.2, 4.2, 4.1], "spread": [0.0, 0.0, 0.0, 0.0]}}, {"equation": "OctPO₃H₂ → C₈H₁₈O₃P* + H*, by C–H scission", "note": "By r²SCAN+rVV10 at 450 °C its H could return within a second, so its rate holds only if that H is carried off.", "vibrations": "calculated and estimated", "over_its_transition_state_from_the_bound_molecule": {"log10_prefactor_per_second_at_250_C": 12.2, "log10_rate_constant_per_second": {"r²SCAN+rVV10": [6.4, 7.5, 8.3, 8.8], "rev-vdW-DF2": [5.1, 6.5, 7.4, 8.1], "optB88-vdW": [3.5, 5.1, 6.3, 7.1], "spread": [2.9, 2.4, 2.0, 1.7]}}, "log10_rate_per_site_per_second_if_it_were_the_only_reaction": {"r²SCAN+rVV10": [4.3, 4.2, 4.2, 4.1], "rev-vdW-DF2": [4.2, 4.2, 4.2, 4.1], "optB88-vdW": [3.4, 4.2, 4.2, 4.1], "spread": [0.9, 0.0, 0.0, 0.0]}}]}, "notes_on_the_results": {"doubts": ["The bound molecule comes within 2.5 Å of its periodic image, so its energy includes that contact."]}, "run_times": ["placing of the adsorbate's starts, by geometry alone: 8 s on 4 vCPUs (Intel Xeon).", "relaxations with a learned potential, and not DFT, 2 runs (131 atoms): 2 to 56 s each on one shared H100.", "anneals by molecular dynamics, and relaxations with a learned potential, and not DFT, 3 runs (131 atoms): 28 to 92 s each on one shared H100.", "search for poses with the learned potential PET-MAD-S 1.6.0 and D3 (131 atoms): 1,457 s on 16 vCPUs (AMD EPYC).", "r²SCAN+rVV10 relaxation, with the learned potential PET-MAD choosing the steps, 9 runs (100 to 131 atoms): 138 to 1,260 s each on 32 vCPUs (AMD EPYC, Intel Xeon).", "r²SCAN+rVV10 single point, with a search for lower electronic states, 10 runs (100 to 131 atoms): 888 to 3,289 s each on 32 vCPUs (AMD EPYC, Intel Xeon).", "r²SCAN+rVV10 relaxation of a molecule in the DFT code, with the learned potential PET-MAD choosing the steps (31 atoms): 38 s on 16 vCPUs (AMD EPYC).", "r²SCAN+rVV10 single point of a molecule in the DFT code, with a search for lower electronic states (31 atoms): 72 s on 16 vCPUs (AMD EPYC).", "search for the step's paths with the learned potential PET-MAD and D3(BJ), 2 runs (131 atoms): 1,014 to 3,569 s each on 32 vCPUs (AMD EPYC, Intel Xeon).", "r²SCAN+rVV10 search for saddles and their ends in the DFT code, with the learned potential PET-MAD choosing the steps, 2 runs (131 atoms): 4,634 to 22,866 s each on 32 vCPUs (AMD EPYC, Intel Xeon).", "rev-vdW-DF2 single point of a molecule in the DFT code, with a search for lower electronic states (31 atoms): 25 s on 16 vCPUs (AMD EPYC).", "optB88-vdW single point of a molecule in the DFT code, with a search for lower electronic states (31 atoms): 92 s on 16 vCPUs (Intel Xeon).", "RPBE single point of a molecule in the DFT code, with a search for lower electronic states (31 atoms): 17 s on 16 vCPUs (AMD EPYC).", "rev-vdW-DF2 single point, with a search for lower electronic states, 3 runs (100 to 131 atoms): 540 to 1,655 s each on 32 vCPUs (AMD EPYC, Intel Xeon).", "optB88-vdW single point, with a search for lower electronic states, 3 runs (100 to 131 atoms): 659 to 1,762 s each on 32 vCPUs (AMD EPYC, Intel Xeon).", "RPBE single point, with a search for lower electronic states, 3 runs (100 to 131 atoms): 604 to 1,112 s each on 32 vCPUs (AMD EPYC, Intel Xeon).", "rev-vdW-DF2 single points on 3 structures in the DFT code, with a search for lower electronic states, 2 runs (131 atoms): 1,530 to 1,766 s each on 32 vCPUs (AMD EPYC).", "optB88-vdW single points on 3 structures in the DFT code, with a search for lower electronic states, 2 runs (131 atoms): 3,611 to 6,973 s each on 32 vCPUs (Intel Xeon).", "RPBE single points on 3 structures in the DFT code, with a search for lower electronic states, 2 runs (131 atoms): 2,306 to 4,829 s each on 32 vCPUs (Intel Xeon).", "r²SCAN+rVV10 force constants by finite differences in the DFT code, 29 runs (100 to 131 atoms): 328 to 7,269 s each on 32 vCPUs (AMD EPYC, Intel Xeon).", "r²SCAN+rVV10 force constants by finite differences in the DFT code (31 atoms): 1,573 s on 16 vCPUs (AMD EPYC)."]}